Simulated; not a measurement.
{"formula": "CH5ClNO3PZn", "space_group": "P2_1/c", "property": "electric field gradients and quadrupole couplings", "method": {"name": "r²SCAN+rVV10", "program": "dft", "known_error": "In our tests on 74 crystals, 83 quadrupole couplings of various elements lay typically 10% from the measured ones, and within 25% four times in five, though small ones can be far off."}, "notes": ["The gradients are for atoms at rest. Vzz is the tensor's principal value of largest size. A coupling is the size of eQVzz/h, for the isotope's tabulated quadrupole moment Q (Stone, IAEA, INDC(NDS)-0833, 2021). A site's number counts its element's sites in the structure's order.", "Our tests had no ²H, and no ¹⁴N in a molecule. Where water or a CH₃, NH₃ or NH₄ group turns, a measured coupling is an average, and can be far smaller.", "The remaining notes are on the crystal's structure and ground state.", "The gap in r²SCAN+rVV10 is typically 20 to 30% too narrow, by our tests."], "caution": "Some of these results are doubtful; see the notes after them.", "values": {"sites": {"N": {"Vzz_1e21_V_per_m2": 2.27, "asymmetry": 0.43, "isotope": "14N", "quadrupole_coupling_size_MHz": 1.12, "highest_NQR_line_MHz": 0.961}, "H1": {"Vzz_1e21_V_per_m2": 2.64, "asymmetry": 0.09, "isotope": "2H", "quadrupole_coupling_size_MHz": 0.183, "highest_NQR_line_MHz": 0.141}, "H2": {"Vzz_1e21_V_per_m2": 3.09, "asymmetry": 0.04, "isotope": "2H", "quadrupole_coupling_size_MHz": 0.213, "highest_NQR_line_MHz": 0.162}, "H3": {"Vzz_1e21_V_per_m2": 2.74, "asymmetry": 0.09, "isotope": "2H", "quadrupole_coupling_size_MHz": 0.189, "highest_NQR_line_MHz": 0.146}, "H4": {"Vzz_1e21_V_per_m2": 2.92, "asymmetry": 0.0, "isotope": "2H", "quadrupole_coupling_size_MHz": 0.202, "highest_NQR_line_MHz": 0.151}, "H5": {"Vzz_1e21_V_per_m2": 2.5, "asymmetry": 0.01, "isotope": "2H", "quadrupole_coupling_size_MHz": 0.173, "highest_NQR_line_MHz": 0.13}, "Zn": {"Vzz_1e21_V_per_m2": 2.1, "asymmetry": 0.8, "isotope": "67Zn", "quadrupole_coupling_size_MHz": 6.2, "highest_NQR_line_MHz": 1.69}, "C": {"Vzz_1e21_V_per_m2": 4.02, "asymmetry": 0.03}, "P": {"Vzz_1e21_V_per_m2": 1.1, "asymmetry": 0.56}, "O1": {"Vzz_1e21_V_per_m2": 8.32, "asymmetry": 0.58, "isotope": "17O", "quadrupole_coupling_size_MHz": 5.15, "highest_NQR_line_MHz": 1.46}, "O2": {"Vzz_1e21_V_per_m2": 8.05, "asymmetry": 0.43, "isotope": "17O", "quadrupole_coupling_size_MHz": 4.99, "highest_NQR_line_MHz": 1.45}, "O3": {"Vzz_1e21_V_per_m2": 9.09, "asymmetry": 0.23, "isotope": "17O", "quadrupole_coupling_size_MHz": 5.62, "highest_NQR_line_MHz": 1.67}, "Cl": {"Vzz_1e21_V_per_m2": 9.76, "asymmetry": 0.14, "Vzz_axis": "towards a neighbouring Zn", "isotope": "35Cl", "quadrupole_coupling_size_MHz": 19.3, "highest_NQR_line_MHz": 9.67}}}, "structure": {"cell": {"a": 4.686, "b": 15.547, "c": 8.074, "beta": 107.23}, "sites": [["N", "4e", 0.2089, 0.1039, 0.1727], ["H", "4e", 0.0816, 0.527, 0.2366], ["H", "4e", 0.0421, 0.1326, 0.0767], ["H", "4e", 0.2762, 0.0408, 0.4115], ["H", "4e", 0.2856, 0.0518, 0.1195], ["H", "4e", 0.3854, 0.1471, 0.2116], ["Zn", "4e", 0.4166, 0.6807, 0.8296], ["C", "4e", 0.0955, 0.0738, 0.3163], ["P", "4e", 0.0487, 0.6629, 0.0864], ["O", "4e", 0.2078, 0.6202, 0.9689], ["O", "4e", 0.2097, 0.2212, 0.5068], ["O", "4e", 0.2688, 0.7077, 0.241], ["Cl", "4e", 0.4469, 0.5869, 0.625]], "relaxed_in": "r²SCAN+rVV10", "starting_structure": "a measured one from the Crystallography Open Database"}, "ground_state": {"method": "r²SCAN+rVV10", "program": "dft", "energy_above_hull_meV_per_atom": 61, "magnetic_order": "none"}, "notes_on_the_results": {"notes": ["Among the atoms of Cl, Vzz lies along 2 different directions.", "By Löwdin's projections, Cl's p orbital along the axis of Vzz holds 1.81 electrons, and the two across it 1.94 each on average. These counts move charge from anions to cations, so they compare only between sites with like neighbours, and to about 0.03 electron. In our tests an imbalance of under 0.2 electron followed the gradient poorly.", "Where the asymmetry is near 1, Vzz's sign and axis say little."]}, "run_times": {"this_property": ["r²SCAN+rVV10 single point with electric field gradients (52 atoms, 72 k-points): 24 s on 16 vCPUs (AMD EPYC).", "r²SCAN+rVV10 single point (52 atoms, 72 k-points): 35 s on 16 vCPUs (AMD EPYC).", "Together these used 16 vCPU-minutes."]}}